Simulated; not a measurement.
{"formula": "Ba2LaWO6", "space_group": "P2_1/c", "property": "magnetic ordering temperature, exchange couplings and magnons", "method": {"name": "r²SCAN+U (U = 3 eV on W) fit to collinear orders' energies, with a classical Monte Carlo", "program": "The DFT code and UppASD 6.0.2", "known_error": "On oxides and fluorides with a U it was mostly too low, and came within a quarter of the measured ordering temperature for 7 of 9 in our first test but only 1 of 11 in a second, where it gave 0.1 to 2 times the measured one, and it was far too high for a ferromagnetic iodide."}, "notes": ["These values belong to the calculated collinear order, which may well not be the real one, and another order would have others.", "The couplings are from the energies of collinear orders, with the relaxed crystal held. 15 runs were made, in cells of up to 80 atoms. The k-meshes have 8 to 16 points.", "The Curie–Weiss temperature is much rougher than an ordering temperature, and can have the wrong sign where couplings compete.", "A coupling's neighbours are the number of such pairs that an atom of its first site has, on average.", "With the same couplings, quantum spins S would have mean-field and Curie–Weiss temperatures (S + 1)/S times as large as these classical ones.", "With a U the couplings and magnons may still be too strong. Classical spins order too low, which can hide that in the temperature.", "The values leave out spin–orbit coupling.", "The remaining notes are on the crystal's structure and ground state.", "The gap in r²SCAN+U may be too narrow, but a U on Mo or W can also open a gap in a crystal that is really a metal.", "The magnetic orders were compared without spin–orbit coupling, which is strong on W, and can change which is lowest.", "r²SCAN+U can choose the wrong magnetic order, or give one to a crystal that really has none.", "A U can give moments to a compound with one d electron that really has none, as it does the metal SrVO₃, and VO₂, whose ions really pair.", "With a U, an order of the d orbitals can distort a crystal far more than it really does."], "caution": "Some of these results are doubtful; see the notes after them.", "values": {"curie_temperature_K": null, "mean_field_temperature_K": 9.7, "curie_weiss_temperature_K": 9.7, "model_keeps_the_order": null, "magnon_bandwidth_meV": null, "mean_spins_with_what_they_induce_μB": {"W": 1.0}, "chief_couplings": [{"pair": "W–W", "distance_Å": 6.09, "neighbours": 4, "J_meV": 0.62}, {"pair": "W–W", "distance_Å": 6.13, "neighbours": 4, "J_meV": 0.63}, {"pair": "W–W", "distance_Å": 8.61, "neighbours": 2, "J_meV": -0.59}, {"pair": "W–W", "distance_Å": 8.67, "neighbours": 2, "J_meV": -0.66}]}, "structure": {"cell": {"a": 6.122, "b": 6.054, "c": 10.57, "beta": 124.91}, "sites": [["Ba", "4e", 0.2543, 0.0171, 0.7532], ["La", "2a", 0, 0, 0], ["W", "2d", 0.5, 0, 0.5], ["O", "4e", 0.2126, 0.006, 0.2708], ["O", "4e", 0.282, 0.6951, 0.0282], ["O", "4e", 0.3292, 0.2393, 0.0305]], "relaxed_in": "r²SCAN+U (U = 3 eV on W)", "starting_structure": "a calculated one from the Materials Project"}, "ground_state": {"method": "r²SCAN+U", "program": "dft", "energy_above_hull_meV_per_atom": 32, "magnetic_order": "ferromagnetic", "kind_of_order_is_decided_in_this_method": false}, "notes_on_the_results": {"notes": ["They are fitted to E = −Σ J e·e over pairs of unit vectors, so a positive J favours parallel spins. There are 7 couplings, out to 8.7 Å, which take in those of longer bonds. Of the couplings, 3 are too small to tell from none, and taken as none. The fit misses the energies by 0.11 meV per spin, where those energies span 5.2 meV per spin. So large a misfit could hide weak couplings that matter, so the results are rough.", "All of one atom's couplings add up to: W +2.50 meV.", "Cooled in UppASD, the model ends in another collinear order, 0.01 meV per spin below this order. That gain is 0.7% of the cooled state's energy. In that state the W–W pairs at 6.09 Å that are parallel in this order have a mean cosine of −1.00, and the W–W pairs at 8.67 Å that are parallel in this order have a mean cosine of −1.00. The gain is under twice what the fit misses its own energies by, so it doesn't show which state is really lower.", "In a classical Monte Carlo (UppASD) the cooled state orders at 2.6 K, against 9.7 K in mean field. Since that state isn't the collinear order that was calculated, only the mean-field figure, which is nearly the same for both, is given as a value. In one direction its order has next to no stiffness, since its layers or chains are hardly coupled or since couplings cancel, and a lone layer or chain of such spins never quite orders. So the Monte Carlo's figure is only an estimate: the temperature at which the order spreads across the finite sample that was simulated, or across one of its layers. Whether and where the real crystal orders would depend on its anisotropy and on quantum fluctuations, which are left out.", "The remaining notes are on the crystal's structure and ground state.", "The crystal's relaxation moved far from the starting structure.", "The crystal's relaxation began in space group Pn-3 with 40 atoms in the primitive cell, and didn't keep that symmetry.", "The lowest calculated mixture of competing phases rests on the fitted energy of W, with which that metal's compounds are usually off by 0.1 eV for each of its atoms, and seldom by over 0.3. Alloys and other metal-rich compounds of W are left out in r²SCAN+U, and one of them might lower the mixture.", "The magnetic order is undecided, since the lowest states are too close to rank with confidence.", "The gap depends on the order: in r²SCAN+U and on the same k-points, another state, with opposed spins and no net moment, has a gap that is 0.20 eV wider."]}, "run_times": {"this_property": ["r²SCAN+U single point, 15 runs (spin-polarised): from 18 s (40 atoms, 16 k-points) to 71 s (80 atoms, 8 k-points) on 16 vCPUs, summing to 8.9 min.", "UppASD, classical Heisenberg Monte Carlo temperature scan with the model's ground state (4 spins and 24 couplings per cell, supercells of some thousands of spins): 44 s on 16 vCPUs (Intel Xeon).", "Together these used 2.6 vCPU-hours."]}}